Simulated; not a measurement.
{"formula": "AcAlH6", "space_group": "R-3m", "property": "band gap", "method": {"name": "HSE06, without phonons or spin–orbit coupling, but for the values that name the coupling", "program": "dft", "known_error": "In our tests on 150 semiconductors to which it gave 1 to 4 eV, HSE06 missed the measured gap by 0.3 eV on average, and was up to about 1 eV too narrow in ionic ones."}, "notes": ["HSE06's band edges were sought on its k-mesh, at points where the ground state's bands lie at or near their edges, and where its own levels pointed to a narrower gap. So a place that symmetry doesn't fix is usually taken from those bands, and is only rough.", "The change that spin–orbit coupling makes to the gap is from HSE06 made self-consistent with it.", "Coordinates of k are in the reciprocal axes of the conventional cell."], "values": {"band_gap_eV": 3.52, "gap_type": "indirect", "valence_top_at": "zone-boundary point k = (0.5, 0, 0.5)", "conduction_bottom_at": "Γ", "least_direct_gap_eV": 4.46, "least_direct_gap_at": "near k = (0.39, 0.39, 0)", "band_gap_with_spin_orbit_eV": 3.53, "least_direct_gap_with_spin_orbit_eV": 4.46}, "structure": {"cell": {"a": 6.71, "c": 6.504}, "sites": [["Ac", "3a", 0, 0, 0], ["Al", "3b", 0, 0, 0.5], ["H", "18h", 0.1154, 0.8846, 0.6676]], "relaxed_in": "r²SCAN", "starting_structure": "a calculated one, made by putting other elements into a structure from the Materials Project or the Crystallography Open Database and relaxing it with the learned potential PET-OMat"}, "ground_state": {"method": "r²SCAN", "program": "dft", "energy_above_hull_meV_per_atom": 0, "band_gap_eV": 3.11, "band_gap_with_spin_orbit_eV": 3.11, "magnetic_order": "none"}, "run_times": {"this_property": ["HSE06 single point with band energies, 2 runs (8 atoms): 9 s (54 k-points, bands at 2 k-points) and 14 s (80 k-points, bands at 4 k-points) on 16 vCPUs (Intel Xeon).", "HSE06+SOC single point with band energies (8 atoms, 54 k-points, bands at 2 k-points): 3.8 min on 16 vCPUs (Intel Xeon).", "Together these used 67 vCPU-minutes."]}}